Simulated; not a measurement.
{"formula": "WTeSe", "space_group": "P-3m1", "property": "Bader charges", "method": {"name": "r²SCAN+rVV10, with Bader's analysis of the density", "program": "our DFT code", "known_error": "In our tests on over 100 crystals, our DFT code's and VASP's mean charges of an element differed by 0.01 e in the median, and by about 0.3 e at most, in perchlorates, where our DFT code's match a calculation with all the electrons."}, "notes": ["Sites are numbered by element in the order of the structure's list, and are given only where an element's atoms differ by 0.05 e or more.", "A Bader charge is not an oxidation state: in a salt it's usually smaller, and in an alloy it also counts how the atoms share the space.", "Our own script averages the atoms' charges, and gives any maximum of the density on a bond between two like atoms of a non-metal or metalloid to those atoms.", "The values leave out spin–orbit coupling.", "The remaining notes are on the crystal's structure and ground state.", "Without spin–orbit coupling, a narrow gap in r²SCAN+rVV10 of a compound of Sb, Te, Hg or Tl can be too wide as well as too narrow.", "With spin–orbit coupling a gap in r²SCAN+rVV10 is usually too narrow, so it needn't be nearer the real one than the gap without."], "structure": {"cell": {"a": 3.412, "c": 27.419}, "sites": [["W", "2d", "1/3", "2/3", 0.1181], ["W", "2d", "1/3", "2/3", 0.632], ["Te", "2d", "1/3", "2/3", 0.3005], ["Te", "2d", "1/3", "2/3", 0.4355], ["Se", "2d", "1/3", "2/3", 0.8225], ["Se", "2d", "1/3", "2/3", 0.9412]], "relaxed_in": "r²SCAN+rVV10", "starting_structure": "a calculated one from the Alexandria database"}, "values": {"mean_charges_e": {"W": 0.95, "Te": -0.34, "Se": -0.61}, "charges_of_unlike_sites_e": {"W1": 1.2, "W2": 0.69}, "mean_basin_volumes_Å3": {"W": 15.5, "Te": 28.5, "Se": 25.1}}, "ground_state": {"method": "r²SCAN+rVV10", "program": "our DFT code", "energy_above_hull_meV_per_atom": 50, "magnetic_order": "none"}, "notes_on_the_results": {"notes": ["The remaining notes are on the crystal's structure and ground state.", "Another structure of this formula, one from Alexandria in space group C2/m, lies 34 meV per atom below the crystal."]}, "run_times": {"this_property": ["Our DFT code, r²SCAN+rVV10 single point with Bader charges (12 atoms, 144 k-points): 65 s on 4 vCPUs (AMD EPYC)."]}}